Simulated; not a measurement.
{"formula": "TaAlGe", "space_group": "F222", "property": "Bader charges", "method": {"name": "r²SCAN, with Bader's analysis of the density", "program": "our DFT code", "known_error": "In our tests on over 100 crystals, our DFT code's and VASP's mean charges of an element differed by 0.01 e in the median, and by about 0.3 e at most, in perchlorates, where our DFT code's match a calculation with all the electrons."}, "notes": ["Sites are numbered by element in the order of the structure's list, and are given only where an element's atoms differ by 0.05 e or more.", "A Bader charge is not an oxidation state: in a salt it's usually smaller, and in an alloy it also counts how the atoms share the space.", "Our own script averages the atoms' charges, and gives any maximum of the density on a bond between two like atoms of a non-metal or metalloid to those atoms.", "Electrons between the atoms, as in an electride, count as an atom's unless the density has a maximum there.", "The values leave out spin–orbit coupling."], "caution": "The crystal's structure or ground state is in some doubt; see the notes after the results.", "structure": {"cell": {"a": 5.045, "b": 8.575, "c": 8.94}, "sites": [["Ta", "4a", 0, 0, 0], ["Ta", "4c", 0.25, 0.25, 0.25], ["Al", "8i", 0.25, 0.5838, 0.25], ["Ge", "8f", 0, 0.3364, 0]], "relaxed_in": "r²SCAN", "starting_structure": "a calculated one from the Alexandria database"}, "values": {"mean_charges_e": {"Ta": 0.21, "Al": 0.83, "Ge": -1.03}, "charges_of_unlike_sites_e": {"Ta1": -0.04, "Ta2": 0.45}, "mean_basin_volumes_Å3": {"Ta": 18.3, "Al": 10.9, "Ge": 19.1}}, "ground_state": {"method": "r²SCAN", "program": "our DFT code", "energy_above_hull_meV_per_atom": 49, "magnetic_order": "none"}, "notes_on_the_results": {"notes": ["The remaining notes are on the crystal's structure and ground state.", "Another structure of this formula, one from OQMD in space group Fdd2, lies 32 meV per atom below the crystal."]}, "run_times": {"this_property": ["Our DFT code, r²SCAN single point with Bader charges (6 atoms, 10×10×10 k-mesh): 42 s on 4 vCPUs (AMD EPYC)."]}}